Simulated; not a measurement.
{"formula": "YAgSiS4", "space_group": "P2_1/m", "property": "Bader charges", "method": {"name": "r²SCAN, with Bader's analysis of the density", "program": "our DFT code", "known_error": "In our tests on over 100 crystals, our DFT code's and VASP's mean charges of an element differed by 0.01 e in the median, and by about 0.3 e at most, in perchlorates, where our DFT code's match a calculation with all the electrons."}, "notes": ["Sites are numbered by element in the order of the structure's list, and are given only where an element's atoms differ by 0.05 e or more.", "A Bader charge is not an oxidation state: in a salt it's usually smaller, and in an alloy it also counts how the atoms share the space.", "Our own script averages the atoms' charges, and gives any maximum of the density on a bond between two like atoms of a non-metal or metalloid to those atoms.", "The remaining notes are on the crystal's structure and ground state.", "r²SCAN puts Cu's and Ag's filled d levels too high, so such a compound's gap is typically 0.6 to 1.1 eV too narrow, and can close."], "structure": {"cell": {"a": 6.409, "b": 6.636, "c": 7.487, "beta": 96.02}, "sites": [["Ag", "2e", 0.1518, 0.25, 0.0191], ["Y", "2e", 0.2245, 0.25, 0.5571], ["Si", "2e", 0.7217, 0.25, 0.6896], ["S", "2e", 0.49, 0.25, 0.8631], ["S", "2e", 0.6001, 0.25, 0.4172], ["S", "4f", 0.06, 0.5043, 0.2685]], "relaxed_in": "r²SCAN", "starting_structure": "a calculated one from the Alexandria database"}, "values": {"mean_charges_e": {"Ag": 0.55, "Y": 2.05, "Si": 2.71, "S": -1.33}, "charges_of_unlike_sites_e": {"S1": -1.32, "S2": -1.37, "S3": -1.31}, "mean_basin_volumes_Å3": {"Ag": 21.3, "Y": 14.9, "Si": 5.4, "S": 29.2}}, "ground_state": {"method": "r²SCAN", "program": "our DFT code", "energy_above_hull_meV_per_atom": 56, "magnetic_order": "none"}, "run_times": {"this_property": ["Our DFT code, r²SCAN single point with Bader charges (14 atoms, 120 k-points): 28 s on 4 vCPUs (AMD EPYC)."]}}